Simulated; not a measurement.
{"formula": "Zr6Ru5Pt", "space_group": "Immm", "property": "optical response and colour of a metal", "method": {"name": "r²SCAN", "program": "dft", "known_error": "In our tests on 21 metals, its reflectance near 633 nm missed the measured one by 4 percentage points in the median, but by 19 to 28 in copper, TiN and AuAl₂, and in an earlier test by 38 in VN."}, "notes": ["The spectrum is that of independent particles, without local fields or spin–orbit coupling. The free electrons' damping isn't calculated, but taken as 0.1 eV. The transitions between bands are smeared by 0.1 eV, and their lifetimes, which would smooth peaks and dips, are left out.", "A reflectance is a flat surface's at normal incidence, and the colour is that of its mirror reflection in daylight. They and ε are means over polarisations. The film is free-standing and has that mean ε, and the sunlight is AM1.5G. The sphere is far smaller than the wavelength, and a value for a range is a mean over photon energy. The dip is the lowest clear local minimum from 390 to 750 nm, and its place is only rough.", "The lowest plasmon is taken as the first energy at which ε₁ rises through zero with an ε₂ under 2, or under 5 if that zero is sharp. The strongest peak of energy loss can lie far higher. Over 8 eV ε₁ often grazes zero, so the plasmon can be many eV wide, and another zero could have counted. Its energy hasn't been tested against measurement."], "values": {"unscreened_plasma_energy_of_free_electrons_eV": 3.88, "polarisation_of_plasmon_and_onset": "none, as they are those of the mean ε", "lowest_plasmon_eV": 11.68, "interband_onset_eV": null, "reflectance_percent": {"450 nm": 46, "550 nm": 46, "633 nm": 51, "650 nm": 52}, "permittivity_at_633_nm": {"ε1": 1.2, "ε2": 18}, "dip_in_reflectance": {"wavelength_nm": 520, "reflectance_percent": 45}, "interband_ε2": {"0.5 eV": 85, "0.75 eV": 45, "1 eV": 30, "1.25 eV": 25, "1.5 eV": 25, "2 eV": 17, "3 eV": 18, "5 eV": 13}, "colour_CIELAB": {"L*": 74, "a*": 4, "b*": 1, "C*": 4}, "sunlight_absorbed_by_an_opaque_piece_percent": 43, "daylight_through_a_10_nm_film_percent": 27, "width_of_hyperbolic_range_eV": 0.0, "absorption_of_a_small_sphere_in_water_um2_per_um3": {"400 to 700 nm": 12, "700 to 1350 nm": 5.5}, "mean_interband_ε2_from_800_to_2500_nm": 37}, "structure": {"cell": {"a": 4.621, "b": 6.563, "c": 13.859}, "sites": [["Zr", "4g", 0, 0.2446, 0], ["Zr", "8l", 0, 0.2524, 0.3317], ["Ru", "2b", 0, 0.5, 0.5], ["Ru", "4i", 0, 0, 0.1664], ["Ru", "4j", 0.5, 0, 0.3333], ["Pt", "2c", 0.5, 0.5, 0]], "relaxed_in": "r²SCAN", "starting_structure": "a calculated one from the Alexandria database"}, "ground_state": {"method": "r²SCAN", "program": "dft", "energy_above_hull_meV_per_atom": 70, "magnetic_order": "none"}, "notes_on_the_results": {"notes": ["The mean ε₁ first rises through zero at 1.80 eV, but with an ε₂ of 20 that is too damped to count as a plasmon. The lowest zero that is sharp, or has little loss, is the plasmon at 11.68 eV.", "Up to 8 eV, the mean ε₂ of the transitions between bands has a local peak of 22 at 3.6 eV. It is already over 1 at 0.3 eV, the lowest energy that is looked at, so no onset is given. A clear window, in which it stays under 1 just above the plasmon, is looked for only where the plasmon lies under 5 eV.", "The absorption of a small sphere of it in water has no strong, clear peak between 0.5 and 5 eV, but rises to 42 μm² per μm³ by 5 eV. The sphere's plasmon needs ε₁ near −3.5 and a small ε₂.", "From 1.34 eV to 1.42 eV, ε₁ is negative for one polarisation and positive for another. But to count as hyperbolic it has to be larger in size than ε₂ in both, and no such range is 0.05 eV wide. Within that stretch it comes nearest at 1.36 eV, where ε is 0.27 + 27i along a, −4.3 + 23i along b and −0.41 + 27i along c."]}, "run_times": {"this_property": ["r²SCAN single point with independent-particle optics (12 atoms, 320 k-points, 160-point k-mesh for the optics, 209 bands, k·p interpolation between the k-points): 6.6 min on 4 vCPUs (Intel Xeon)."]}}